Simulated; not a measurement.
{"formula": "Sr3AgO4", "space_group": "P4/mmm", "property": "band gap", "method": {"name": "HSE06, without phonons or spin–orbit coupling", "program": "dft", "known_error": "In our tests HSE06 left no gap in two magnets that are measured to have one of about 1 eV or more."}, "notes": ["The calculation keeps the crystal's symmetry, so it could miss a gap that needs orbitals or charges to order, or atoms to pair.", "The remaining notes are on the crystal's structure and ground state.", "Without a U, r²SCAN can turn an insulating oxide or halide with moments into a metal.", "r²SCAN can give a metal moments that are too large, or that the real one lacks, and can choose the wrong order."], "caution": "The crystal's structure or ground state is in some doubt; see the notes after the results.", "structure": {"cell": {"a": 3.603, "c": 9.933}, "sites": [["Ag", "1a", 0, 0, 0], ["Sr", "1b", 0, 0, 0.5], ["Sr", "2h", 0.5, 0.5, 0.2355], ["O", "1c", 0.5, 0.5, 0], ["O", "1d", 0.5, 0.5, 0.5], ["O", "2g", 0, 0, 0.238]], "relaxed_in": "r²SCAN", "starting_structure": "a calculated one from the Alexandria database"}, "values": {"band_gap_eV": 0.0, "sizes_of_the_largest_moments_within_atomic_spheres_μB": {"O": 0.46, "Ag": 0.32}}, "ground_state": {"method": "r²SCAN", "program": "dft", "energy_above_hull_meV_per_atom": 98, "band_gap_eV": 0.0, "magnetic_order": "antiferromagnetic", "kind_of_order_is_decided_in_this_method": false}, "notes_on_the_results": {"notes": ["The remaining notes are on the crystal's structure and ground state.", "The magnetic order is undecided, since the lowest states are too close to rank with confidence.", "Its largest moments lie on anions, and r²SCAN could have missed a gap that needs a distortion, or an order of the orbitals or charges."]}, "run_times": {"this_property": ["HSE06 single point with band energies (16 atoms, 98 k-points, bands at 6 k-points, spin-polarised): 41 s on 16 vCPUs (AMD EPYC).", "HSE06 single point with band energies (16 atoms, 98 k-points, bands at 6 k-points, spin-polarised): 33 s on 32 vCPUs (AMD EPYC).", "PBEsol+U single point, 2 runs (16 atoms, 16 k-points, spin-polarised): 5 to 7 s each on 4 vCPUs (AMD EPYC).", "PBEsol+U search for the lowest filling of the orbitals (16 atoms, 16 k-points, spin-polarised, light settings): 9 s on 4 vCPUs (AMD EPYC).", "Together these used 30 vCPU-minutes."]}}